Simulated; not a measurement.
{"material": "amorphous Ta₆₀Si₄₀ oxide", "family": "amorphous high-κ oxides", "design": {"base": "Ta", "second": "Si", "second_percent": 40, "third": null, "third_percent": 0, "fourth": null, "fourth_percent": 0, "nitrogen": 0}, "nominal_atomic_percent": {"O": 69.7, "Si": 12.12, "Ta": 18.18}, "method": "The learned potential PET-MAD-S 1.6 cooled 6 melts of about 99 atoms (starting temperature 4300 to 4500 K) at 96 to 99 K/ps, with its pressure corrected to DFT's, to 45% of their starting temperature, and then to 300 K in a few ps. r²SCAN+rVV10 then relaxed each glass's atoms and volume at 0 K. Springs kept the hot anions from pairing. So fast a quench leaves more disorder than a real glass has, and the composition may really crystallise or unmix. VASP then calculated the cells in r²SCAN+rVV10 at one k-point, without spin. A cell counts as relaxed if no force is over 0.15 eV/Å. A learned potential proposes how the ions follow a strain or a field, and directions in which it slides are pinned. That can leave one cell's modulus a fifth too high. The moduli are Voigt's averages, an upper bound. Neighbours are counted within 1.32 times the cation's usual distance to its three nearest anions, and their means are over the cations. The mean bond length averages each kind of bond's median. The formation energy is from the elements' crystals and molecules, whose runs had their own cutoff and k-meshes, with no correction. The electrons' responses are plain r²SCAN's. The spectrum is of independent electrons on a finer mesh, with the empty bands raised by HSE06's shift. Tauc's line is fitted where α is 30,000 to 200,000 per cm, and no gap is given where it ends well below the cells' lowest transitions. The index is at 633 nm, from ε∞ in a finite field, with that spectrum's dispersion.", "check_against_measurements": {"summary": "Against measurements on dense films and bulk glasses of oxides and oxynitrides, this method's mean error, and its root-mean-square error in a change, were: density 1% low and 5% (45 cases); Young's modulus 18% low and 21% (29 cases); index 1% high and 3% (34 cases); dielectric constant κ 3% low and 37% (76 cases); Tauc gap 13% low and 23% (31 cases, and 1 with no value). Over amorphous materials of all sorts, they were 1% high and 2% for 50 bond lengths, and 1% high and 13% for 53 coordination numbers. No formation energy or thermal conductivity was compared.", "properties": {"density": {"bar": "met", "least_change_taken_as_resolved": "12%"}, "Young's modulus": {"bar": "missed, with an error in a change of 21% (23% among films), against a bar of 11% and 64% for predicting no change", "least_change_taken_as_resolved": "26%"}, "refractive index": {"bar": "missed, with an error in a change of 4.1% among films, against a bar of 3.5% and 19% for predicting no change", "least_change_taken_as_resolved": "7%"}, "dielectric constant κ": {"bar": "missed, with an error in a change of 37% (45% among films), against a bar of 15% and 90% for predicting no change", "least_change_taken_as_resolved": "57%"}, "Tauc gap": {"bar": "missed, with an error in a change of 23%, against a bar of 9% and 39% for predicting no change", "least_change_taken_as_resolved": "26%"}, "mean bond length": {"bar": "missed, with an error in a change of 2.7% among films, against a bar of 2% and 22% for predicting no change", "least_change_taken_as_resolved": "4%"}, "mean coordination number": {"bar": "missed, with an error in a change of 13% (15% among films), against a bar of 10% and 69% for predicting no change", "least_change_taken_as_resolved": "17%"}}}, "density_g_per_cm3": {"mean": 5.46, "standard_error": 0.102, "cells": 6}, "youngs_modulus_gpa": {"mean": 85.711, "standard_error": 3.951, "cells": 6}, "refractive_index": {"mean": 1.854, "standard_error": 0.023, "cells": 4}, "static_dielectric_constant": {"mean": 10.538, "standard_error": 0.496, "cells": 4}, "tauc_gap_ev": {"mean": 4.889, "standard_error": 0.081, "cells": 4}, "mean_coordination": {"mean": 4.889, "standard_error": 0.042, "cells": 6}, "mean_bond_length_angstrom": {"mean": 1.834, "standard_error": 0.003, "cells": 6}, "formation_energy_ev_per_atom": {"mean": -2.99, "standard_error": 0.004, "cells": 6}, "reuss_lower_bound_on_youngs_modulus_gpa": 77.28, "neighbours": {"O": {"Si": {"number": 0.698, "median_distance_angstrom": 1.622}, "Ta": {"number": 1.428, "median_distance_angstrom": 1.937}}, "Si": {"O": {"number": 4.014, "median_distance_angstrom": 1.622}}, "Ta": {"O": {"number": 5.472, "median_distance_angstrom": 1.937}}}, "spectrum": {"note": "Near and below the gap it includes the defect states that so fast a quench leaves.", "photon_energy_ev": [3.9, 4.4, 4.9, 5.4, 5.9, 6.4, 6.9, 7.4, 7.9], "epsilon_2": [0.0, 0.0, 0.028, 0.475, 1.722, 3.186, 3.89, 3.674, 3.285]}, "notes_on_the_results": {"remarks": ["HSE06's highest filled and lowest empty levels at Γ, which may be a defect's, lie 5.25, 4.50, 4.78, 4.90 eV apart in the cells. It puts the six levels on each side of the gap 1.09 eV further apart, on average, than r²SCAN does.", "Tauc's line is fitted to the cells' mean r²SCAN spectrum of independent electrons, raised by that much, where α is 30,000 to 200,000 cm⁻¹. α first reaches 10,000 cm⁻¹ at 5.10 eV and 100,000 cm⁻¹ at 5.60 eV.", "The cells' own indices are 1.793, 1.848, 1.871, 1.901, and those cells' mean density is 5.483 g/cm³."]}, "run_times": ["melt and quench on the learned potential PET-MAD-S 1.6 (with VASP's single points, to correct its pressure), 6 runs (99 atoms): 3,729 to 8,438 s each on 4 vCPUs (AMD EPYC, Intel Xeon).", "r²SCAN+rVV10 relaxation in VASP, 6 runs (99 atoms): 562 to 2,237 s each on 16 vCPUs (AMD EPYC, Intel Xeon).", "r²SCAN response to a field in VASP, 4 runs (99 atoms): 1,339 to 2,831 s each on 16 vCPUs (AMD EPYC, Intel Xeon).", "r²SCAN+rVV10 force constants in VASP, 4 runs (99 atoms): 533 to 773 s each on 16 vCPUs (AMD EPYC, Intel Xeon).", "r²SCAN+rVV10 elastic constants in VASP, 6 runs (99 atoms): 892 to 1,198 s each on 16 vCPUs (AMD EPYC, Intel Xeon).", "HSE06 levels in VASP, 4 runs (99 atoms): 165 to 255 s each on 16 vCPUs (AMD EPYC).", "r²SCAN optical spectrum in VASP, 4 runs (99 atoms): 535 to 929 s each on 16 vCPUs (AMD EPYC, Intel Xeon).", "r²SCAN response to a field in VASP (again, by damped steps, as the Born charges had missed their sum rule), 3 runs (99 atoms): 1,519 to 4,084 s each on 16 vCPUs (AMD EPYC, Intel Xeon)."]}